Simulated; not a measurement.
{"formula": "Cu2AsS4", "space_group": "I-42m", "property": "Bader charges", "method": {"name": "r²SCAN, with Bader's analysis of the density", "program": "our DFT code", "known_error": "In our tests on over 100 crystals, our DFT code's and VASP's mean charges of an element differed by 0.01 e in the median, and by about 0.3 e at most, in perchlorates, where our DFT code's match a calculation with all the electrons."}, "notes": ["A Bader charge is not an oxidation state: in a salt it's usually smaller, and in an alloy it also counts how the atoms share the space.", "Our own script averages the atoms' charges, and gives any maximum of the density on a bond between two like atoms of a non-metal or metalloid to those atoms.", "Electrons between the atoms, as in an electride, count as an atom's unless the density has a maximum there."], "caution": "The crystal's structure or ground state is in some doubt; see the notes after the results.", "values": {"mean_charges_e": {"Cu": 0.62, "As": 1.09, "S": -0.58}, "mean_basin_volumes_Å3": {"Cu": 13.2, "As": 14.7, "S": 24.7}}, "structure": {"cell": {"a": 5.344, "c": 9.795}, "sites": [["Cu", "4d", 0, 0.5, 0.25], ["As", "2a", 0, 0, 0], ["S", "8i", 0.245, 0.245, 0.1229]], "relaxed_in": "r²SCAN", "starting_structure": "a calculated one from the Alexandria database"}, "ground_state": {"method": "r²SCAN", "program": "our DFT code", "energy_above_hull_meV_per_atom": 73, "magnetic_order": "ferromagnetic", "kind_of_order_is_decided_in_this_method": false}, "notes_on_the_results": {"notes": ["The remaining notes are on the crystal's structure and ground state.", "The magnetic order is undecided, since the lowest states are too close to rank with confidence. DFT often gives a metal weak moments that the real one lacks, so this one's may not be real."]}, "run_times": {"this_property": ["Our DFT code, r²SCAN single point with Bader charges (7 atoms, 9×9×9 k-mesh, spin-polarised): 96 s on 4 vCPUs (AMD EPYC)."]}}